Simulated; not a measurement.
{"formula": "BaIrSn3", "space_group": "I4mm", "property": "surface energy and work function", "of": {"face": "(1 0 1)", "terminations": ["half a plane of Ba, with Sn at 1.12 Å and Ir at 1.54 Å beneath it as cut", "half a plane of Ba, with Sn at 1.12 Å and Sn at 1.90 Å beneath it as cut"]}, "method": {"name": "r²SCAN on a slab", "program": "dft", "known_error": "In our r²SCAN tests, work functions were 0.2 eV too low on average and up to 0.7 (37 faces of 16 crystals), and five elements' mean surface energies within 21% of measurement; compounds' are untested."}, "notes": ["The surface stress is rough: in our test on one face of a metal, it went from 0.8 to 1.9 N/m with the mesh and the thickness.", "The cut leaves half of one plane on each side, and a face that ends in a whole plane can have very different values.", "The cut breaks 20.2 Ba–Sn (3.56 to 3.71 Å), 10.1 Sn–Sn (3.12 to 3.46 Å), 8.4 Ba–Ir (3.83 to 3.87 Å) and 3.4 Ir–Sn (2.66 Å) bonds per nm², for the two new faces together.", "The slab's two sides differ, so its energy and stress are their means, and any pair of numbers is in the order of the terminations.", "The slab is bare and stoichiometric. A learned potential (PET-OMat) chose its cut and starting positions, from which r²SCAN relaxed it, with its middle held. A reconstruction may have been missed, and no other thickness was tried.", "The values leave out spin–orbit coupling."], "structure": {"cell": {"a": 4.892, "c": 11.143}, "sites": [["Ba", "2a", 0, 0, 0], ["Ir", "2a", 0, 0, 0.3438], ["Sn", "2a", 0, 0, 0.5754], ["Sn", "4b", 0, 0.5, 0.2494]], "relaxed_in": "r²SCAN", "starting_structure": "a calculated one, made by putting other elements into a structure from the Materials Project or the Crystallography Open Database and relaxing it with the learned potential PET-OMat", "slab": {"atoms": 30, "thickness_A": 13.4, "surface_cell": {"a": 6.56, "b": 9.53, "gamma": 107.8}}}, "values": {"mean_surface_energy_J_per_m2": 0.82, "work_function_eV": [2.83, 2.78], "mean_tensile_surface_stress_averaged_over_directions_N_per_m": 1.1, "outer_atoms_move_out_from_slab_middle_A": [{"Ba": -0.18}, {"Ba": -0.28}]}, "ground_state": {"method": "r²SCAN", "program": "dft", "energy_above_hull_meV_per_atom": 0, "magnetic_order": "none"}, "notes_on_the_results": {"notes": ["Another cut of this face gives 0.84 J/m², as the mean of its two sides."]}, "run_times": {"this_property": ["The learned potential PET-OMat, first guess at the structure, which DFT may not use (5 atoms): 10 s on 4 vCPUs (AMD EPYC).", "The learned potential PET-OMat, screening and relaxations of candidate slabs, 3 runs (at most 112 atoms): from 28 s (1 face) to 2.6 min (12 faces) on 16 vCPUs, summing to 3.6 min.", "r²SCAN relaxation in a fixed cell, 5 runs (cell with vacuum): from 27 s (15 atoms, 64 k-points, 5 steps) to 2.2 min (30 atoms, 24 k-points, 7 steps) on 16 vCPUs, summing to 6.2 min.", "r²SCAN single point, 8 runs: from 28 s (15 atoms, 144 k-points, cell with vacuum) to 93 s (30 atoms, 54 k-points, cell with vacuum) on 16 vCPUs (Intel Xeon), summing to 8.6 min.", "r²SCAN single point, 2 runs (5 atoms): 21 s (12×12×12 k-mesh) and 78 s (2,160 k-points) on 4 vCPUs (Intel Xeon).", "Together these used 5.0 vCPU-hours.", "These runs were for 5 cuts of its faces together."]}}